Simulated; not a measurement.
{"formula": "SmRu3B2", "space_group": "P6/mmm", "property": "plasma frequency and Fermi velocity", "method": {"name": "r²SCAN", "program": "Our DFT code and BoltzTraP2 26.3.1", "known_error": "In our tests on 28 metals, its plasma frequencies missed the measured ones by 13% in the median and were mostly too high, most of all in the magnets Fe and FeSn, at 1.7 and 2.6 times the measured."}, "notes": ["BoltzTraP2 interpolated the bands from 1342 irreducible k-points. The sums over the Fermi surface are at 300 K, without spin–orbit coupling. The plasma frequency is Drude's, unscreened. All electrons are taken to have one mean free path λ, which isn't calculated. Correlations that make electrons heavier are left out.", "The remaining notes are on the crystal's structure and ground state.", "Sm is calculated as trivalent, with its 4f electrons held in the core, so their moment and levels are left out. Its PAW file is pslibrary's, regenerated with an added f projector that was set by agreement with VASP."], "structure": {"cell": {"a": 5.51, "c": 3.024}, "sites": [["Sm", "1a", 0, 0, 0], ["Ru", "3g", 0.5, 0, 0.5], ["B", "2c", "1/3", "2/3", 0]], "relaxed_in": "r²SCAN", "starting_structure": "a measured one from the Crystallography Open Database"}, "values": {"plasma_frequency_eV": 4.48, "rms_fermi_velocity_1e5_m_per_s": 4.17, "resistivity_times_mean_free_path_1e-16_ohm_m2": 11.2, "lowest_plasma_frequency_eV": 4.05, "highest_plasma_frequency_eV": 5.24, "resistivity_times_mean_free_path_along_best_axis_1e-16_ohm_m2": 9.2, "resistivity_times_mean_free_path_along_worst_axis_1e-16_ohm_m2": 12.6}, "ground_state": {"method": "r²SCAN", "program": "our DFT code", "energy_above_hull_meV_per_atom": 22, "magnetic_order_without_4f_moments": "none"}, "notes_on_the_results": {"notes": ["The plasma frequency is 4.05 eV in the ab plane and 5.24 along c, with a root mean square of 4.48. On their own k-mesh, these sums have 0.58 states per eV and atom at the Fermi level.", "The resistivity times λ is 12.6 × 10⁻¹⁶ Ω m² in the ab plane and 9.20 along c, with a harmonic mean of 11.2."]}, "run_times": {"this_property": ["Our DFT code, r²SCAN single point with band energies, 5 runs (6 atoms, 637 k-points): from 11 s (bands at 96 k-points) to 19 s (bands at 320 k-points) on 4 vCPUs (AMD EPYC), summing to 71 s.", "Our DFT code, r²SCAN single point with band energies, 2 runs (6 atoms, 637 k-points): 7 s (bands at 528 k-points) and 13 s (bands at 1,342 k-points) on 16 vCPUs (AMD EPYC).", "BoltzTraP2, band interpolation and Boltzmann transport, 4 runs (6 atoms, 6 bands): from 5 s (96 irreducible k-points) to 19 s (1,342 irreducible k-points) on 4 vCPUs (AMD EPYC), summing to 35 s.", "Together these used 12 vCPU-minutes."]}}